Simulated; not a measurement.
{"formula": "Ba4AmO5", "space_group": "I4", "property": "magnetic ground state among collinear orders", "method": {"name": "r²SCAN", "program": "dft", "known_error": "On compounds of Ce, Yb and the actinides in our tests, it told rightly whether a magnet has a net moment or is an antiferromagnet in 29 of 41, and gave moments to 30 of 43 that have no magnetic order."}, "notes": ["The moments are spins alone, and a site's is that within a sphere whose radius is about 0.4 of its atom's shortest bond.", "A label such as O1 counts that element's sites, in the structure's order.", "The values with spin–orbit coupling rest on a further run, with no atom moved and the spins started along c. All the others leave it out.", "Nearly all the compounds of Am from which the hull is built are copies of like elements' compounds, so a missing competing phase is likelier than usual.", "A partly filled 5f shell has several states in r²SCAN, and a calculation can end in one that is up to 0.1 eV per atom above the lowest, with another gap and another ranking of the magnetic orders. In our tests, r²SCAN's volumes for metals with moments on americium ran from 4 to 15% too large. In our tests against measurement, r²SCAN bound trivalent americium too weakly, by about 0.8 eV for each Am atom, and tetravalent by 0.4. So it can make americium divalent where it really isn't.", "The moments on americium are the spins alone, without the orbital moment. In trivalent americium, the usual kind, the orbital moment cancels the spin, so americium may really have no moment.", "DFT can miss strong correlation in the 5f bands of americium, so the real states at the Fermi level may be quite different.", "Without a U, r²SCAN can turn an insulating oxide or halide with moments into a metal.", "r²SCAN can give a metal moments that are too large, or that the real one lacks, and can choose the wrong order."], "caution": "Some of these results are doubtful; see the notes after them.", "values": {"magnetic_order": "antiferromagnetic", "kind_of_order_is_decided_in_this_method": true, "net_moment_μB_per_formula_unit": 0.0, "site_moments_μB": {"Am": [5.67, -5.67], "O1": [0.05, -0.05]}, "with_spin_orbit": {"sizes_of_spin_moments_μB": {"Am": 5.44}}, "without_it_on_the_same_k_points": {"sizes_of_spin_moments_μB": {"Am": 5.67}}, "list_of_orders": [{"order": "the ground state's order (spins opposed in none of the Am–Am pairs at 5.56 Å and all at 6.65 Å)", "energy_meV_per_magnetic_atom": -9.9}, {"order": "spins opposed in none of the Am–Am pairs at 5.56 Å and half at 6.65 Å", "energy_meV_per_magnetic_atom": -6.7}, {"order": "parallel spins", "energy_meV_per_magnetic_atom": 0}, {"order": "spins opposed in all of the Am–Am pairs at 5.56 Å and half at 6.65 Å", "energy_meV_per_magnetic_atom": 10.5}]}, "structure": {"cell": {"a": 8.547, "c": 5.565}, "sites": [["Ba", "8c", 0.1023, 0.2982, 0], ["Am", "2a", 0, 0, 0.483], ["O", "2a", 0, 0, 0.0785], ["O", "8c", 0.0923, 0.2805, 0.5137]], "relaxed_in": "r²SCAN", "starting_structure": "a guess, made by putting other elements into another crystal's structure, with its cell estimated from like compounds, by learned potentials and a fit to DFT's volumes"}, "ground_state": {"method": "r²SCAN", "program": "dft", "energy_above_hull_meV_per_atom": 22}, "notes_on_the_results": {"notes": ["By their coarse meshes of k-points, the list's energies can be several meV off.", "Spins are parallel out to 5.56 Å, and opposed in all of the Am–Am pairs at 6.65 Å and in none at 8.55 Å. The spins form alternating (100) layers, 4.3 Å apart.", "This is the lowest state found from six collinear starts. The list's distances and energies, per Am, are from rougher runs with fewer k-points, on the structure relaxed from parallel spins. With the full k-points, and relaxed only where that promised a gain, this state lies 10.3 meV per Am below parallel spins. Relaxing this order promised next to no gain, so its structure is the one to which the parallel start relaxed."]}}